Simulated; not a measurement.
{"formula": "Gd2Co2Al", "space_group": "Immm", "property": "electric field gradients and quadrupole couplings", "method": {"name": "r²SCAN", "program": "dft", "known_error": "In our tests on 74 crystals, none a known magnet or with a U, 83 quadrupole couplings lay typically 10% from the measured ones, but small ones can be far off, and in four salts with nearly degenerate d orbitals Fe's Mössbauer splittings were mostly 1.6 to 3 times too large."}, "notes": ["The gradients are for atoms at rest. Vzz is the tensor's principal value of largest size. A coupling is the size of eQVzz/h, for the isotope's tabulated quadrupole moment Q (Stone, IAEA, INDC(NDS)-0833, 2021).", "Spin–orbit coupling is left out, which can move the gradients at and beside Gd. In our tests it moved some heavy elements' by next to nothing, and Bi's in Bi₂Se₃ by over half.", "The gradient at Gd is less sure than the known error says: in our tests on three metals, Gd's was 0.4 to 1.6 times the measured one.", "The gradients are those of the magnetic state, whose order, uneven filling of the orbitals or slight distortion can give a site a gradient or an asymmetry that the structure's symmetry forbids. Where it makes a site's atoms differ, the largest is given. An NQR line leaves out the hyperfine field of that order, which would split it.", "The remaining notes are on the crystal's structure and ground state.", "r²SCAN puts the magnetic metals Cr, Fe and Co too low in energy beside many of their compounds, so one that has been made can seem unstable, most of all where that element is among its competing phases.", "r²SCAN can give a metal moments that are too large, or that the real one lacks, and can choose the wrong order."], "caution": "Some of these results are doubtful; see the notes after them.", "structure": {"cell": {"a": 4.157, "b": 5.326, "c": 8.674}, "sites": [["Gd", "4i", 0, 0, 0.2958], ["Co", "4g", 0, 0.2845, 0], ["Al", "2b", 0, 0.5, 0.5]], "relaxed_in": "r²SCAN", "starting_structure": "a measured one from the Crystallography Open Database"}, "values": {"sites": {"Gd": {"Vzz_1e21_V_per_m2": -12.4, "asymmetry": 0.79, "isotope": "155Gd", "quadrupole_coupling_size_MHz": 380, "highest_NQR_line_MHz": 209}, "Co": {"Vzz_1e21_V_per_m2": 0.94, "asymmetry": 0.9, "isotope": "59Co", "quadrupole_coupling_size_MHz": 9.54, "highest_NQR_line_MHz": 1.86}, "Al": {"Vzz_1e21_V_per_m2": 1.58, "asymmetry": 0.88, "Vzz_axis": "along c", "isotope": "27Al", "quadrupole_coupling_size_MHz": 5.62, "highest_NQR_line_MHz": 1.52}}}, "ground_state": {"method": "r²SCAN", "program": "dft", "energy_above_hull_meV_per_atom": 32, "magnetic_order": "ferrimagnetic"}, "notes_on_the_results": {"notes": ["By Löwdin's projections, Al's p orbital along the axis of Vzz holds 0.83 electrons, and the two across it 0.86 each on average. These counts move charge from anions to cations, so they compare only between sites with like neighbours, and to about 0.03 electron. In our tests an imbalance of under 0.2 electron followed the gradient poorly.", "At Gd and Co, a coarser mesh of k-points may change the gradient by up to a quarter, or by 0.04 × 10²¹ V/m² where it is small.", "Where the asymmetry is near 1, Vzz's sign and axis say little."]}, "run_times": {"this_property": ["r²SCAN single point with electric field gradients, 2 runs (5 atoms, spin-polarised): 49 s (1,920 k-points) and 75 s (4,000 k-points) on 16 vCPUs (AMD EPYC).", "r²SCAN single point (5 atoms, 864 k-points, spin-polarised): 77 s on 4 vCPUs (AMD EPYC).", "Together these used 38 vCPU-minutes."]}}